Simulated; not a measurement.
{"formula": "Hf8Zr3", "space_group": "R-3m", "property": "orbital make-up of the electronic states", "method": {"name": "r²SCAN, with Löwdin's projections of the states", "program": "our DFT code", "known_error": "In our tests on 61 crystals, our DFT code and VASP agreed within 0.05 eV on a centre and 1 point on a share nine times in ten, but another choice of orbitals often changes a share by 10 to 60% of itself, and typically moves a centre by 0.1 eV, or by 0.3 for an early metal's d and 0.7 for a metal's p."}, "notes": ["Our DFT code projects the states on free atoms' orbitals, made orthogonal by Löwdin's method, and our own script averages over energy, so counts and shares are approximate.", "A shell's centre is the mean energy of the middle 80% of its filled states, over all its element's atoms, and its marks are the means around their 10% and 90% points. Its count includes its share of the bonds, so a formally empty shell has one too.", "Energies are from the Fermi level, and states are counted down to −17 eV. A shell may have gaps between its marks, so its centre is a mean and needn't be a level. Weight in a distant band can pull a mark far out, and the centre too.", "Densities of states are of both spins, and are converged to about 5%, except beside narrow peaks and in dips. Those at the Fermi level are averaged over about 0.1 eV, so beside a steep edge they take in its tail.", "The rest of the states lies in shells that aren't named, such as most elements' outer s, or in no orbital, as between the atoms. Most metals' empty p shells aren't projected on, so their neighbours' counts and shares take in part of that weight.", "These states are calculated without spin–orbit coupling, which would split Hf 5d."], "structure": {"cell": {"a": 3.176, "c": 85.64}, "sites": [["Hf", "6c", 0, 0, 0.0916], ["Hf", "6c", 0, 0, 0.1816], ["Hf", "6c", 0, 0, 0.3638], ["Hf", "6c", 0, 0, 0.4548], ["Zr", "3a", 0, 0, 0], ["Zr", "6c", 0, 0, 0.2725]], "relaxed_in": "r²SCAN", "starting_structure": "a calculated one from the Alexandria database"}, "values": {"filled_shells": {"Hf 5d": {"electrons_per_atom": 3.0, "centre_eV": -1.51, "lower_mark_eV": -3.2, "upper_mark_eV": -0.3}, "Zr 4d": {"electrons_per_atom": 3.1, "centre_eV": -1.44, "lower_mark_eV": -3.0, "upper_mark_eV": -0.2}}, "states_at_the_fermi_level_per_eV_per_atom": 1.37, "mean_states_per_eV_per_atom_in_ranges_from_the_fermi_level": {"−1.5 to 0 eV": 1.19, "−0.3 to 0 eV": 1.44, "0 to 0.3 eV": 1.33, "0 to 1.5 eV": 1.16}, "shares_at_the_fermi_level_percent": {"Hf 5d": 60, "Zr 4d": 24, "the rest": 17}, "states_at_the_fermi_level_per_eV_per_atom_of_its_element": {"Hf 5d": 1.12, "Zr 4d": 1.2}}, "ground_state": {"method": "r²SCAN", "program": "our DFT code", "energy_above_hull_meV_per_atom": 98, "magnetic_order": "none"}, "notes_on_the_results": {"notes": ["Within 1.5 eV of the Fermi level the density of states, per eV and atom and averaged over about 0.1 eV, is highest (1.46) at −0.10 eV. Within 1.5 eV of the Fermi level it is lowest (0.87) at +1.35 eV."]}, "run_times": {"this_property": ["Our DFT code, r²SCAN single point with density of states (11 atoms, 13×13×13 k-mesh, 24×24×24 k-mesh for the density of states): 5.2 min on 16 vCPUs (Intel Xeon)."]}}